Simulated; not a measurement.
{"property": "hyperfine couplings of a paramagnetic defect, as ESR and ENDOR would see them", "host": "β-Si₃N₄", "formula": "Si3N4", "defect": "an interstitial Au", "symbol": "Au_i", "charge": -2, "spin_S": "1/2", "method": "Every coupling is calculated by DFT, and not measured, in the plane-wave PAW program VASP 6.6.1 (a patched build), with the tensors as in Szász, Hornos, Marsman and Gali (Phys. Rev. B 88, 075202). Each is under its method's name: the screened hybrid HSE06; DD-PBE0, an unscreened hybrid with a share of 1/ε∞ = 0.248 of exact exchange (with ε∞ from r²SCAN in our DFT code); the meta-GGA r²SCAN; or the GGA PBEsol. With less exact exchange a trapped carrier tends to spread further. The cell has 168 sites, on r²SCAN's lattice from our DFT code, with the Γ point alone, a cutoff of 400 eV and the PAW files Au, N and Si_GW. The starting structure and the spin came from an earlier search over sites, shapes and spins, in r²SCAN and HSE06 in our DFT code. HSE06 relaxed it at that spin, aiming at forces under 0.05 eV/Å. Each method was then made self-consistent at that one structure and spin, from HSE06's orbitals. The contact term includes VASP's perturbative term for the core's polarisation at Au and N, which VASP finds with a GGA's potential in every method. It leaves out the frozen core's polarisation at Si. No quadrupole coupling is given for Au, as the field gradient there depends too much on the PAW file or on spin–orbit coupling. The calculation is scalar-relativistic, with no spin–orbit coupling, and so has no g shift and no orbital term. It has no vibrations either. Nuclear spins, moments and abundances are from EasySpin's table, after Stone (IAEA INDC(NDS)-0658 and 0650).", "lab_check": "For transition-metal guests' own nuclei, the method missed its check against 28 measured couplings: HSE06's median error in a coupling's size was 39%, with 8 within 30%. DD-PBE0's was 39%, r²SCAN's 51% and PBEsol's 48%. Even the 16 d³ and d⁵ ions of V to Fe, which have little orbital moment, were all too small in size in HSE06, by 30 to 57%. The 5 d⁷ and d⁸ ions of Co, Ni and Cu, whose orbital term is left out, were all too large, by 15 to 216%. For nuclei other than transition-metal guests' own, the method passed its check against 73 measured couplings of 45 centres: HSE06's median error in a coupling's size was 7%, with 65 within 30%. DD-PBE0's was 7%, r²SCAN's 10% and PBEsol's 19%. HSE06's median error in 16 measured quadrupole couplings' sizes was 8%, and 58 of 71 centres had the point group of their source's model. Signs weren't checked, and many of the measured values were read from abstracts or from others' tables. Another 8 measured centres have no finished calculation.", "known_error": "In tests in HSE06 on a few centres, the largest coupling of the atom with the most spin changed by up to 7% in a cell twice as large (5 centres, in SiC, AlN, Si₃N₄ and HfO₂), by up to 3% with a higher cutoff and finer grids (9 centres), and by under 1% when relaxed further (10). In the first two of those tests, weaker couplings changed by up to 11% and 6%. All of those were at the Γ point. For five more centres in smaller cells of InGaZnO₄, In₂O₃ and ZnO, three of them at a mean-value point, the higher cutoff and finer grids changed none by over 4%. In narrower gaps the spin reaches further, and the errors are larger: for Se⁺ in Si, in PBEsol, 512 sites on a mesh changed the nearest Si's coupling by about 20%, and a weaker one by over a factor of two. Each PAW file was tested on a few small radicals or free ions, against all-electron X2C in PySCF in the same functional, with the coupling's operator by our own code. Each isotope below has VASP's error in a for the worst test with s-like spin, and for the worst with pure p or d spin, whose a comes from polarisation alone, where there was such a test. Those errors are percentages of the all-electron HSE06 value, and a positive one lies on the side away from zero. With p or d spin, much of r²SCAN's and PBEsol's difference from HSE06 in a is this error in the core's treatment, so b and the atoms' spins compare the functionals more fairly. The field gradients weren't tested in that way. Quadrupole couplings of B, Zn, Ga, Ge and In may be somewhat off. Searching 47 defects again, with three times the random moves, found a state that was over 0.1 eV lower at 5 of their 154 stable charges (3%), all in oxides.", "definitions": "Couplings are for H = S·A·I, with the state's whole spin S, and include the sign of the isotope's magnetic moment. The isotropic part a is the contact term. The axial part b is half of the dipolar principal value of largest size, so an axial tensor has a + 2b along its axis and a − b across it. At g = 2, 28.0 MHz splits a line by 1 mT. Vzz is the electric field gradient's principal value of largest size, and η is |Vxx − Vyy|/|Vzz|. In the methods other than HSE06, b and Vzz are from the principal values whose axes lie nearest to HSE06's. An atom's spin is the net spin, in electrons, of all the space that is nearer to it than to any other atom, so a vacancy's is shared among its neighbours. The parts by angular momentum are those within its PAW sphere, which misses much of a diffuse orbital and can take in some of a neighbour's. Places are in Å from the defect's middle. They and the axes are in the Cartesian frame of the primitive cell below. A small v is a vacancy.", "notes": ["In the search this charge was never the lowest, at any Fermi level in the gap, so it would be seen only out of equilibrium, as after light or irradiation.", "A list of an atom's neighbours stops at twelve, so more can lie within its range of lengths."], "structure_in_HSE06": {"in_words": "One Au lies between the sites, with 5 Si at 2.54 to 2.97 Å and 7 N at 2.65 to 2.88 Å. Of the host's other atoms, these have drawn together: Si–N from 3.11 to 2.05 Å.", "atoms_as_element_x_y_z_spin": ["Au 0.00 0.00 0.00 0.09", "Si -2.00 -1.28 -1.23 0.23", "Si -2.00 -1.28 1.24 0.23", "N -1.32 -2.53 0.00 0.13"]}, "spin_on_all_atoms_by_element": {"HSE06": {"Au": 0.09, "N": 0.37, "Si": 0.54}, "DD-PBE0": {"Au": 0.09, "N": 0.37, "Si": 0.54}, "r²SCAN": {"Au": 0.08, "N": 0.37, "Si": 0.55}, "PBEsol": {"Au": 0.09, "N": 0.38, "Si": 0.53}}, "isotopes": {"¹⁹⁷Au": {"I": "3/2", "γ/2π_MHz/T": 0.741, "Q_barn": 0.547, "natural_abundance_percent": 100.0, "tests_on_radicals": {"with pure d spin": {"all_electron_a_in_HSE06_MHz": -179, "VASP's_error_percent": {"HSE06": -9, "PBEsol": 14}}, "with s-like spin": {"all_electron_a_in_HSE06_MHz": 2786, "VASP's_error_percent": {"HSE06": 5, "r²SCAN": 8, "PBEsol": 12}}, "VASP's_error_in_b_in_HSE06_percent": 25}}, "²⁹Si": {"I": "1/2", "γ/2π_MHz/T": -8.465, "natural_abundance_percent": 4.6832, "tests_on_radicals": {"with s-like spin": {"all_electron_a_in_HSE06_MHz": -416, "VASP's_error_percent": {"HSE06": 1, "r²SCAN": -5, "PBEsol": 2}}, "with pure p spin": {"all_electron_a_in_HSE06_MHz": -145, "VASP's_error_percent": {"HSE06": 3, "r²SCAN": -15, "PBEsol": 8}}, "VASP's_error_in_b_in_HSE06_percent": -1}}, "¹⁴N": {"I": "1", "γ/2π_MHz/T": 3.078, "Q_barn": 0.02044, "natural_abundance_percent": 99.632, "tests_on_radicals": {"with s-like spin": {"all_electron_a_in_HSE06_MHz": 127, "VASP's_error_percent": {"HSE06": 2, "r²SCAN": 13, "PBEsol": 5}}, "with pure p spin": {"all_electron_a_in_HSE06_MHz": 26.2, "VASP's_error_percent": {"HSE06": 6, "r²SCAN": 67, "PBEsol": 22}}, "VASP's_error_in_b_in_HSE06_percent": 3}}}, "about_the_shells": "No symmetry was imposed on the runs. The approximate point group has those of the crystal's operations that keep the nearby atoms within 0.07 Å (0.2 Å in a flexible network, if its bonds match), and the main spins and their couplings within 15%, in HSE06 or on a mesh if one was run. Spins and tensors are averaged over it, since the supercell and its k-point often have less symmetry than the defect. Where they split like nuclei by more than that, the group found is too low. A shell is the nuclei of one element that lie about as far from the defect's middle and whose principal values match within about 5% of the largest, by symmetry or by chance. Its values are their mean, and its place, neighbours and axis are those of one of them. Only the defect's own atoms, those with the most spin and the most strongly coupled are given, and none that lies nearly as close to the defect's image in the next cell. The values are for one frozen structure, whose spin can be gathered on fewer atoms than ESR finds. A real centre that hops or tunnels between like distortions shows their average, and one on another of the host's sites may differ.", "approximate_point_group": "Cs", "shells": [{"nucleus": "¹⁹⁷Au", "count": 1, "role": "the defect's own", "place_Å": "0.00 0.00 0.00", "from_the_nearest_atom_with_the_most_spin_Å": 2.68, "neighbours": "4 Si at 2.54 to 2.68 Å and 7 N at 2.65 to 2.88 Å", "spin_on_each_atom": {"HSE06": 0.091, "DD-PBE0": 0.091, "r²SCAN": 0.084, "PBEsol": 0.086}, "spin_in_its_sphere_in_HSE06": {"s": 0.04, "p": 0.004, "d": 0.027}, "isotropic_a_MHz": {"HSE06": 276, "DD-PBE0": 277, "r²SCAN": 246, "PBEsol": 238}, "core's_part_of_a_in_HSE06_MHz": -3.23, "axial_b_MHz": {"HSE06": 2.32, "DD-PBE0": 2.31, "r²SCAN": 2.46, "PBEsol": 3.14}, "principal_values_in_HSE06_MHz": [281, 275, 273], "axis_of_b_in_HSE06": "0.98 0.19 0.00"}, {"nucleus": "²⁹Si", "count": 2, "role": "the one with the most spin in HSE06", "place_Å": "-2.00 -1.28 -1.23", "neighbours": "4 N at 1.78 to 1.89 Å and 1 Si at 2.47 Å", "spin_on_each_atom": {"HSE06": 0.225, "DD-PBE0": 0.225, "r²SCAN": 0.227, "PBEsol": 0.212}, "spin_in_its_sphere_in_HSE06": {"s": 0.023, "p": 0.058, "d": 0.031}, "isotropic_a_MHz": {"HSE06": -208, "DD-PBE0": -207, "r²SCAN": -214, "PBEsol": -212}, "axial_b_MHz": {"HSE06": -23.6, "DD-PBE0": -23.6, "r²SCAN": -24.0, "PBEsol": -21.5}, "principal_values_in_HSE06_MHz": [-255, -185, -183], "axis_of_b_in_HSE06": "-0.18 0.39 0.90"}, {"nucleus": "²⁹Si", "count": 2, "place_Å": "-2.27 1.40 2.91", "from_the_nearest_atom_with_the_most_spin_Å": 3.17, "neighbours": "4 N at 1.69 to 1.75 Å", "spin_on_each_atom": {"HSE06": 0.014, "DD-PBE0": 0.014, "r²SCAN": 0.015, "PBEsol": 0.015}, "spin_in_its_sphere_in_HSE06": {"s": 0.006, "p": 0.007, "d": 0.001}, "isotropic_a_MHz": {"HSE06": -55.5, "DD-PBE0": -55.3, "r²SCAN": -59.4, "PBEsol": -60.8}, "axial_b_MHz": {"HSE06": -2.9, "DD-PBE0": -2.9, "r²SCAN": -3.0, "PBEsol": -2.81}, "principal_values_in_HSE06_MHz": [-61.3, -52.7, -52.5], "axis_of_b_in_HSE06": "0.02 0.40 0.92"}, {"nucleus": "¹⁴N", "count": 1, "place_Å": "-1.32 -2.53 0.00", "from_the_nearest_atom_with_the_most_spin_Å": 1.88, "neighbours": "4 Si at 1.76 to 2.05 Å", "spin_on_each_atom": {"HSE06": 0.128, "DD-PBE0": 0.128, "r²SCAN": 0.131, "PBEsol": 0.127}, "spin_in_its_sphere_in_HSE06": {"s": 0.012, "p": 0.082}, "isotropic_a_MHz": {"HSE06": 32.9, "DD-PBE0": 32.9, "r²SCAN": 38.3, "PBEsol": 30.1}, "core's_part_of_a_in_HSE06_MHz": -6.24, "axial_b_MHz": {"HSE06": 6.86, "DD-PBE0": 6.86, "r²SCAN": 7.14, "PBEsol": 6.53}, "principal_values_in_HSE06_MHz": [46.7, 26.4, 25.8], "axis_of_b_in_HSE06": "-0.56 0.83 0.00", "quadrupole_coupling_eQVzz/h_MHz": {"HSE06": -0.91, "DD-PBE0": -0.92, "r²SCAN": -0.79, "PBEsol": -0.8}, "η_in_HSE06": 0.65}, {"nucleus": "¹⁴N", "count": 2, "place_Å": "-2.40 0.47 1.50", "from_the_nearest_atom_with_the_most_spin_Å": 1.82, "neighbours": "3 Si at 1.69 to 1.82 Å", "spin_on_each_atom": {"HSE06": 0.048, "DD-PBE0": 0.048, "r²SCAN": 0.048, "PBEsol": 0.048}, "spin_in_its_sphere_in_HSE06": {"s": 0.008, "p": 0.018}, "isotropic_a_MHz": {"HSE06": 25.9, "DD-PBE0": 25.9, "r²SCAN": 28.3, "PBEsol": 25.6}, "core's_part_of_a_in_HSE06_MHz": -0.93, "axial_b_MHz": {"HSE06": 1.78, "DD-PBE0": 1.79, "r²SCAN": 1.84, "PBEsol": 1.7}, "principal_values_in_HSE06_MHz": [29.5, 24.4, 23.9], "axis_of_b_in_HSE06": "-0.05 0.82 0.57", "quadrupole_coupling_eQVzz/h_MHz": {"HSE06": -2.14, "DD-PBE0": -2.15, "r²SCAN": -2.11, "PBEsol": -1.97}, "η_in_HSE06": 0.08}, {"nucleus": "²⁹Si", "count": 1, "place_Å": "1.65 -5.27 0.00", "from_the_nearest_atom_with_the_most_spin_Å": 5.54, "neighbours": "4 N at 1.68 to 1.74 Å", "spin_on_each_atom": {"HSE06": 0.005, "DD-PBE0": 0.004, "r²SCAN": 0.005, "PBEsol": 0.005}, "spin_in_its_sphere_in_HSE06": {"s": 0.002, "p": 0.003}, "isotropic_a_MHz": {"HSE06": -19.7, "DD-PBE0": -19.6, "r²SCAN": -22.1, "PBEsol": -23.9}, "axial_b_MHz": {"HSE06": -1.06, "DD-PBE0": -1.06, "r²SCAN": -1.12, "PBEsol": -1.14}, "principal_values_in_HSE06_MHz": [-21.8, -18.6, -18.6], "axis_of_b_in_HSE06": "0.79 -0.62 0.00"}, {"nucleus": "²⁹Si", "count": 1, "place_Å": "-1.37 -4.58 0.01", "from_the_nearest_atom_with_the_most_spin_Å": 3.58, "neighbours": "5 N at 1.73 to 2.05 Å", "spin_on_each_atom": {"HSE06": 0.012, "DD-PBE0": 0.012, "r²SCAN": 0.014, "PBEsol": 0.015}, "spin_in_its_sphere_in_HSE06": {"s": 0.001, "p": 0.005, "d": 0.003}, "isotropic_a_MHz": {"HSE06": -11.8, "DD-PBE0": -11.8, "r²SCAN": -15.7, "PBEsol": -19.5}, "axial_b_MHz": {"HSE06": -2.23, "DD-PBE0": -2.23, "r²SCAN": -2.52, "PBEsol": -2.64}, "principal_values_in_HSE06_MHz": [-16.3, -9.61, -9.61], "axis_of_b_in_HSE06": "-0.19 0.98 0.00"}, {"nucleus": "²⁹Si", "count": 1, "place_Å": "-2.28 1.35 0.00", "from_the_nearest_atom_with_the_most_spin_Å": 2.92, "neighbours": "4 N at 1.74 to 1.79 Å", "spin_on_each_atom": {"HSE06": 0.006, "DD-PBE0": 0.007, "r²SCAN": 0.005, "PBEsol": 0.008}, "spin_in_its_sphere_in_HSE06": {"s": 0.001, "p": -0.001}, "isotropic_a_MHz": {"HSE06": -10.3, "DD-PBE0": -10.3, "r²SCAN": -11.6, "PBEsol": -10.6}, "axial_b_MHz": {"HSE06": -0.69, "DD-PBE0": -0.69, "r²SCAN": -0.63, "PBEsol": -0.73}, "principal_values_in_HSE06_MHz": [-11.7, -9.6, -9.57], "axis_of_b_in_HSE06": "-0.16 0.99 0.00"}], "agreement_between_methods": {"about": "Each is against HSE06. The overlap is 1 − Σ|s − s′|/Σ(|s| + |s′|) over all atoms, and is 1 where their spins are the same. The counts and the mean are over the shells above that have a principal value of 5 MHz or more in HSE06, and the mean is of the changes' sizes, in the principal value whose axis lies nearest to that of HSE06's largest. DD-PBE0 has nearly HSE06's share of exact exchange in this host, so their agreement is little test.", "DD-PBE0": {"overlap_of_the_atoms'_spins": 1.0, "shells_with_the_same_sign_of_a": "8 of 8", "same_strongest_shell": true, "mean_change_in_the_largest_principal_value_percent": 0}, "r²SCAN": {"overlap_of_the_atoms'_spins": 0.98, "shells_with_the_same_sign_of_a": "8 of 8", "same_strongest_shell": false, "mean_change_in_the_largest_principal_value_percent": 11}, "PBEsol": {"overlap_of_the_atoms'_spins": 0.97, "shells_with_the_same_sign_of_a": "8 of 8", "same_strongest_shell": false, "mean_change_in_the_largest_principal_value_percent": 13}}, "host_crystal": {"space_group": "P6_3/m", "primitive_cell_Å": ["0.0000 0.0000 -2.9061", "3.8027 -6.5865 0.0000", "-7.6055 0.0000 0.0000"], "supercell_matrix": [[0, 2, 1], [0, 1, -1], [-4, -1, 0]], "nearest_image_Å": 13.2}, "run_times": ["a rough start in PBEsol or PBEsol+U, an HSE06 relaxation, and the couplings in HSE06 and then in the three other methods, in VASP (169 atoms): 2,732 s on 16 vCPUs (AMD EPYC)."]}